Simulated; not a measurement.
{"formula": "SnO", "space_group": "Pmn2_1", "property": "surface energy and band edges", "of": {"face": "(1 3 0)", "termination": "O (out of SnO), with Sn (out of SnO) at 0.22 Å and SnO at 1.67 Å beneath it as cut"}, "method": {"name": "r²SCAN+rVV10 on a slab, with HSE06 for the band edges that are marked so", "program": "dft", "known_error": "In our tests on ten faces, ionisation energies were on average 0.4 eV off in HSE06 and 0.8 in r²SCAN, and up to 1.1 and 1.7 too low (MgO), and seven faces' affinities 0.3 and 0.4 eV off on average, and up to 0.9 and 1.2; the surface energy is untested."}, "notes": ["Layers, chains or molecules can stay where the learned potential left them, with forces under the limit, so the outer atoms' moves are unsure.", "The cut isn't flat, but goes round some atoms.", "The cut breaks 4.4 Sn–O (2.13 Å) bonds per nm², for the two new faces together.", "The slab is bare and stoichiometric. A learned potential (PET-OMat) chose its cut and starting positions, from which r²SCAN+rVV10 relaxed it, with its middle held. A reconstruction may have been missed.", "The values leave out spin–orbit coupling.", "The remaining notes are on the crystal's structure and ground state.", "A real form can lie above another if it is made at high pressure or temperature. DFT can also misrank two forms, as r²SCAN puts rutile above anatase, and hcp Co above bcc.", "The gap in r²SCAN+rVV10 is typically 20 to 30% too narrow, by our tests."], "caution": "The crystal's structure or ground state is in some doubt; see the notes after the results.", "structure": {"cell": {"a": 3.303, "b": 5.757, "c": 4.001}, "sites": [["Sn", "2a", 0, 0.2295, 0], ["O", "2a", 0, 0.8936, 0.2156]], "relaxed_in": "r²SCAN+rVV10", "starting_structure": "a calculated one from the Materials Project", "slab": {"atoms": 48, "thickness_A": 19.9, "surface_cell": {"a": 4.0, "b": 11.46, "gamma": 90.0}}}, "values": {"surface_energy_J_per_m2": 0.47, "ionisation_energy_eV": 5.14, "electron_affinity_eV": 3.48, "ionisation_energy_hse06_eV": 5.33, "electron_affinity_hse06_eV": 3.25, "gap_at_face_eV": 1.66, "tensile_surface_stress_averaged_over_directions_N_per_m": 0.2, "outer_atoms_move_out_from_slab_middle_A": {"O": -0.49}}, "measured": ["Measured on SnO (P4/nmm): electron affinity 3.8 eV (printed film about 4 nm thick, UPS).", "Measured on SnO (P4/nmm): ionisation energy 4.65 eV (film, p-type, measured in air, photoelectron spectroscopy in air)."], "ground_state": {"method": "r²SCAN+rVV10", "program": "dft", "energy_above_hull_meV_per_atom": 130, "magnetic_order": "none"}, "notes_on_the_results": {"notes": ["Another cut of this face gives 0.48 J/m².", "The remaining notes are on the crystal's structure and ground state.", "Another structure of this formula, a measured one (COD 1100021) in space group P4/nmm, lies 91 meV per atom below the crystal."]}, "run_times": {"this_property": ["The learned potential PET-OMat, first guess at the structure, which DFT may not use (4 atoms): 11 s on 4 vCPUs (AMD EPYC).", "The learned potential PET-OMat, screening and relaxations of candidate slabs, 3 runs (at most 128 atoms): from 42 s (1 face) to 2.2 min (14 faces) on 16 vCPUs (Intel Xeon), summing to 3.9 min.", "r²SCAN+rVV10 relaxation in a fixed cell, 8 runs (cell with vacuum): from 11 s (20 atoms, 20 k-points, 2 steps) to 50 s (48 atoms, 8 k-points, 5 steps) on 16 vCPUs (AMD EPYC), summing to 5.0 min.", "r²SCAN+rVV10 single point, 9 runs: from 7 s (4 atoms, 175 k-points) to 43 s (32 atoms, 6 k-points, cell with vacuum) on 4 vCPUs (AMD EPYC), summing to 3.6 min.", "r²SCAN+rVV10 single point, 6 runs (cell with vacuum): from 17 s (28 atoms, 15 k-points) to 38 s (48 atoms, 10 k-points) on 16 vCPUs (AMD EPYC), summing to 2.5 min.", "r²SCAN+rVV10 single point with band energies, 4 runs (cell with vacuum): from 28 s (20 atoms, 35 k-points, bands at 44 k-points) to 59 s (48 atoms, 10 k-points, bands at 21 k-points) on 16 vCPUs (AMD EPYC), summing to 3.2 min.", "r²SCAN+rVV10 single point with band energies, 2 runs (4 atoms, bands at 1 k-point): 6 s (120 k-points) and 6 s (108 k-points) on 4 vCPUs (AMD EPYC).", "HSE06 single point with band energies (4 atoms, 120 k-points, bands at 5 k-points): 13 s on 16 vCPUs (AMD EPYC).", "HSE06 single point, 4 runs (cell with vacuum): from 44 s (16 atoms, 12 k-points) to 13 min (32 atoms, 6 k-points) on 16 vCPUs (AMD EPYC), summing to 25 min.", "Together these used 11 vCPU-hours.", "These runs were for 4 cuts of its faces together."]}}